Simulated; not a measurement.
{"formula": "Ba2PdCuSb2", "space_group": "P-6m2", "property": "relaxed structure and formation energy", "method": {"name": "r²SCAN+rVV10", "program": "dft"}, "notes": ["A learned potential took the relaxation's first steps, and DFT finished it. No distortion of lower symmetry was looked for, except any that an order of spins or orbitals brings, so the crystal may be unstable against one.", "The values with spin–orbit coupling rest on a further run, with no atom moved. All the others leave it out.", "The hull is built from a list of measured and predicted phases of these elements, in the same method. Most of those were relaxed by a learned potential and then loosely by DFT, which in a few left the potential's cell as it was.", "In our tests the cohesive energies of 22 transition metals missed by 0.4 eV per atom on average, and a compound carries its elements' errors in proportion.", "The states at the Fermi level are averaged over about 0.1 eV.", "A label such as Sb1 counts that element's sites, in the structure's order.", "The formation energy is relative to bcc Ba, fcc Pd (ferromagnetic in r²SCAN+rVV10, unlike the real metal; the moments lower that metal by about 10 meV per Pd atom), fcc Cu and rhombohedral Sb.", "Our list of phases has no other structure of this formula, so none was compared."], "structure": {"cell": {"a": 4.568, "c": 9.72}, "sites": [["Ba", "2g", 0, 0, 0.2462], ["Pd", "1c", "1/3", "2/3", 0], ["Cu", "1f", "2/3", "1/3", 0.5], ["Sb", "1d", "1/3", "2/3", 0.5], ["Sb", "1e", "2/3", "1/3", 0]], "relaxed_in": "r²SCAN+rVV10", "before_relaxation": {"source": "a calculated one from the Open Quantum Materials Database", "space_group": "P-6m2", "cell": {"a": 4.618, "c": 9.785}, "sites": [["Ba", "2g", 0, 0, 0.2491], ["Pd", "1c", "1/3", "2/3", 0], ["Cu", "1f", "2/3", "1/3", 0.5], ["Sb", "1d", "1/3", "2/3", 0.5], ["Sb", "1e", "2/3", "1/3", 0]]}}, "values": {"formation_energy_eV_per_atom": -0.938, "energy_above_hull_meV_per_atom": 0, "cohesive_energy_eV_per_atom": 4.04, "band_gap_eV": 0.0, "states_at_fermi_level_per_eV_per_atom": 0.24, "unenhanced_sommerfeld_coefficient_mJ_per_K2_per_mol_of_atoms": 0.58, "density_g_per_cm3": 6.51, "volume_Å3_per_atom": 29.27, "magnetic_order": "none", "formation_energy_with_spin_orbit_eV_per_atom": -0.937, "band_gap_with_spin_orbit_eV": 0.0, "states_at_fermi_level_with_spin_orbit_per_eV_per_atom": 0.25, "dimensions_of_bonding": 3, "is_polar": false, "nearest_neighbours_Å": {"Cu–Sb": 2.64, "Pd–Sb": 2.64, "Ba–Pd": 3.56}, "neighbours": {"Ba": "3 Pd at 3.56 Å, 6 Sb (3 at 3.56 and 3 at 3.61 Å) and 3 Cu at 3.61 Å", "Pd": "3 Sb at 2.64 Å and 6 Ba at 3.56 Å", "Cu": "3 Sb at 2.64 Å and 6 Ba at 3.61 Å", "Sb1": "3 Cu at 2.64 Å and 6 Ba at 3.61 Å", "Sb2": "3 Pd at 2.64 Å and 6 Ba at 3.56 Å"}, "lowest_mixture_of_other_formulas": [{"formula": "Ba3Pd4Sb4", "space_group": "C2/m", "share_of_atoms": 0.458, "formation_energy_eV_per_atom": -0.958, "structure_is_from": "Alexandria"}, {"formula": "Ba5Sb4", "space_group": "Cmce", "share_of_atoms": 0.375, "formation_energy_eV_per_atom": -1.316, "structure_is_from": "the Materials Project"}, {"formula": "Cu", "share_of_atoms": 0.167}], "energy_above_that_mixture_meV_per_atom": -6}, "notes_on_the_results": {"notes": ["The relaxed crystal is itself among the listed phases, one from OQMD.", "No lower state came from starting with parallel spins."], "on_the_method": {"known_error": "On compounds with a large volume per atom in our tests, it missed measured formation enthalpies by 0.06 eV per atom and volumes by 1.7% on average. Its competing phases and elements may have used any of our builds. Put on one zero, their energies agreed within 0.13 meV per atom in nine of ten, but about one magnetic run in fifty ended in another state."}}, "run_times": {"relaxation_and_ground_state": ["The learned potential PET-MAD, first guess at the structure, which DFT may not use (6 atoms): 13 s on 4 vCPUs (AMD EPYC).", "r²SCAN+rVV10 single point, 5 runs (6 atoms): from 12 s (256 k-points, light settings) to 21 s (256 k-points, spin-polarised, light settings) on 4 vCPUs (AMD EPYC), summing to 82 s.", "r²SCAN+rVV10 relaxation (6 atoms, 256 k-points, 5 steps): 23 s on 4 vCPUs (AMD EPYC).", "r²SCAN+rVV10 single point with band energies (6 atoms, 324 k-points, bands at 128 k-points): 15 s on 16 vCPUs (AMD EPYC).", "r²SCAN+rVV10 single point with density of states (6 atoms, 147 k-points, 1,176-point k-mesh for the density of states): 19 s on 4 vCPUs (AMD EPYC).", "r²SCAN+rVV10+SOC single point with density of states (6 atoms, 147 k-points, 1,176-point k-mesh for the density of states): 20 s on 16 vCPUs (AMD EPYC).", "Together these used 18 vCPU-minutes."]}}